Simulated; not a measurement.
{"material": "amorphous SiO₂/largely crystalline HfO₂ with an oxide layer of 75% Ag and 25% Mg", "family": "dipole layers between amorphous silica and largely crystalline hafnia", "design": {"dopant": "Mg", "codopant": "Ag", "share": 75}, "added_cations_1e14_per_cm2": {"Ag": 5.44, "Mg": 1.81}, "method": "Learned potentials made this structure. NEP89 quenched the two films, and PET-MAD relaxed them, and then, with every mass set to 25 u, melted the middle of the stack at 5000 K, held it at 3200 K for 4.5 ps, cooled it to 1400 K in 9 ps and then to 100 K, and relaxed it. r²SCAN at 500 eV (PAW, Γ point, dipole correction) then relaxed it for up to 12 steps, towards 0.12 eV/Å. Atoms tagged 0 stayed where the potentials put them, and those tagged 2 moved as one body. The undoped stacks' and crystalline oxides' values were calculated beforehand in the DFT code, with the same PAW files. A threshold shift is the vacuum step of a blank, which is the same stack with a layer of HfO₂, less this stack's.", "check_against_measurements": "This method missed its check: for six elements, differences between mean shifts were 0.32 V off, where 0.25 was allowed and predicting no change gives 0.44. That supports a large change's direction, and not its size. The other quantities are unchecked. No measured shift was compared for Ag.", "limits": "There is no silicon channel, gate metal or fixed charge, and the layer was put at the interface by hand. The potentials have no explicit long-range electrostatics. PET-MAD's energies favour large dipoles more than r²SCAN's do, so it probably exaggerates differences between layers. The slab's free faces can set its gap. The melt's height is fixed by an assumed volume for each oxide, which the added thickness mostly repeats.", "note": "This is one small glass. Its step scatters from glass to glass by 0.6 to 1.2 V, depending on the layer, so only the mean of many is a prediction. A state's shares are as the DFT code divides it among the atoms, and another division would give other shares.", "zero_of_the_shifts": "The blank only adds HfO₂ to HfO₂, which should shift nothing, yet its vacuum step lies 0.26 ± 0.05 V from that of the stack with no layer, for an unknown cause. So the zero of these shifts is unsure by about that much, and those from the blank were mostly more negative than the measured ones.", "threshold_shift_of_all_cells_V": {"mean": -0.831, "standard_error": 0.078, "cells": 123, "mean_from_the_stack_with_no_layer": -0.569}, "r2SCAN": {"vacuum_step_hafnia_less_silica_eV": -0.451, "slab_gap_eV": 2.549, "highest_filled_state_shares": {"O": 0.39, "Si": 0.02, "Hf": 0.01, "Ag": 0.58, "Mg": 0.0}, "lowest_empty_state_shares": {"O": 0.45, "Si": 0.04, "Hf": 0.05, "Ag": 0.45, "Mg": 0.01}, "threshold_shift_V": -0.517, "largest_force_left_eV_per_angstrom": 0.057, "dopants": {"Ag": {"effective_coordination_number": 3.44, "oxygen_bond_angstrom": 2.331, "share_of_its_oxygens_on_Si": 0.44, "share_of_its_oxygens_on_Hf": 0.75}, "Mg": {"effective_coordination_number": 4.18, "oxygen_bond_angstrom": 1.961, "share_of_its_oxygens_on_Si": 0.62, "share_of_its_oxygens_on_Hf": 0.5}}, "Si_O_Si_bridges": 41, "oxygens_on_one_Si": 13, "O_O_bonds": 0}, "structure_from_the_learned_potentials": {"cell_angstrom": [10.5, 10.5, 29.0], "elements": "O O O Si O O Si O O Si Si Si O O Si Si O Si O Si O Si Si Si O O Si O Si O O O Si Si O O Si O O Si O O Si O O O O O O O O O O Si O Si Si O O Si O O O O O O O O Si O O O O Hf Hf O O O O O O O O Hf Hf O O Hf O O O Hf O O O O Hf Hf O O O O Hf O Hf O O O Hf O Hf Hf O O O O O Hf Hf Hf O O O Hf Hf O O Hf O Hf O O O Hf O Hf O O O O Hf O Hf O O Ag O O O Ag Ag O Mg Ag Ag Ag Mg", "tags": "0110111100111100010000100000110111010111101111010000110011100111100010102121122122212112121111111122221112222122121112211221221112222211211222111111111111111", "positions_angstrom": [[9.99, 1.163, 5.593], [6.784, 1.321, 11.215], [5.742, 2.017, 15.859], [6.334, 0.602, 7.383], [10.206, 8.351, 9.564], [3.368, 1.792, 15.035], [10.161, 2.593, 15.11], [0.681, 9.291, 11.787], [8.33, 4.993, 8.086], [7.31, 4.896, 9.35], [10.314, 1.865, 9.505], [4.418, 8.821, 10.102], [8.552, 9.9, 10.892], [0.225, 2.985, 10.563], [10.016, 8.405, 7.974], [2.273, 7.023, 7.203], [2.165, 5.665, 6.305], [5.932, 6.498, 11.457], [5.89, 4.426, 8.67], [10.462, 2.546, 6.383], [2.137, 4.033, 8.375], [7.879, 7.685, 6.16], [3.984, 3.975, 11.645], [8.198, 4.75, 6.469], [9.816, 9.944, 7.473], [5.176, 10.099, 6.831], [4.969, 8.501, 7.053], [7.59, 0.715, 6.365], [9.07, 0.204, 16.5], [6.885, 6.261, 10.15], [8.616, 7.689, 7.598], [4.52, 2.512, 11.111], [9.954, 4.452, 10.819], [10.08, 9.52, 10.632], [2.608, 6.528, 8.728], [8.37, 4.198, 10.384], [9.007, 10.452, 6.148], [2.931, 4.756, 10.685], [3.256, 3.744, 13.045], [7.664, 0.566, 10.127], [2.612, 0.732, 11.989], [3.49, 7.952, 6.609], [4.806, 1.072, 14.86], [6.646, 6.936, 12.832], [8.753, 1.599, 9.602], [5.198, 1.002, 13.257], [8.546, 9.016, 5.396], [9.957, 5.015, 12.287], [6.987, 0.029, 8.748], [0.841, 7.789, 7.253], [8.214, 6.169, 5.626], [1.482, 3.083, 6.022], [5.247, 5.02, 11.75], [5.213, 1.12, 11.633], [6.249, 7.796, 6.315], [5.566, 3.624, 7.271], [1.995, 5.204, 9.472], [4.774, 7.604, 11.1], [0.539, 0.386, 10.036], [2.477, 4.132, 6.79], [10.492, 2.224, 7.965], [9.101, 1.334, 15.378], [4.974, 10.229, 10.751], [2.794, 9.199, 10.133], [4.799, 10.1, 15.493], [5.664, 2.043, 7.583], [4.088, 3.887, 6.642], [4.992, 8.235, 8.642], [1.92, 10.163, 11.113], [6.736, 4.058, 6.222], [0.429, 5.407, 9.868], [9.41, 3.754, 6.039], [3.616, 0.32, 21.59], [1.314, 1.87, 18.095], [2.203, 5.577, 22.075], [4.782, 7.592, 16.32], [3.969, 5.091, 15.902], [8.824, 2.078, 23.554], [8.826, 9.074, 23.555], [5.202, 3.78, 17.949], [1.088, 0.327, 21.789], [6.339, 3.828, 21.79], [0.766, 9.078, 23.601], [6.469, 2.213, 17.738], [10.12, 0.326, 23.182], [2.564, 3.491, 17.835], [1.718, 9.139, 15.68], [2.204, 9.077, 22.075], [9.323, 3.982, 15.178], [8.825, 5.578, 23.557], [10.085, 8.247, 18.661], [8.954, 3.865, 19.493], [5.272, 1.213, 18.911], [4.381, 8.958, 18.592], [7.702, 5.437, 20.066], [7.7, 2.003, 19.846], [3.446, 9.104, 16.619], [8.901, 0.413, 19.447], [8.867, 7.321, 21.597], [3.574, 9.075, 23.548], [8.868, 0.322, 21.598], [0.765, 2.078, 23.602], [0.342, 8.248, 16.811], [7.484, 6.818, 17.73], [3.149, 7.388, 19.392], [6.34, 0.329, 21.789], [3.614, 3.824, 21.592], [1.086, 3.827, 21.787], [4.867, 7.327, 23.176], [9.721, 5.418, 18.52], [7.456, 9.078, 22.082], [2.202, 2.078, 22.074], [6.952, 5.373, 15.719], [6.013, 2.077, 23.603], [4.585, 5.994, 18.912], [8.034, 3.577, 17.716], [10.247, 2.159, 19.405], [4.867, 0.326, 23.175], [10.12, 3.826, 23.181], [5.485, 5.901, 17.021], [2.595, 2.046, 19.91], [1.089, 7.326, 21.788], [6.34, 7.328, 21.791], [3.639, 4.09, 19.374], [4.867, 3.827, 23.176], [6.014, 5.576, 23.604], [9.06, 9.19, 15.936], [8.578, 7.22, 19.363], [10.257, 0.241, 17.665], [7.454, 2.078, 22.081], [3.572, 2.075, 23.545], [3.574, 5.578, 23.546], [0.767, 5.576, 23.601], [10.119, 7.326, 23.18], [2.339, 9.148, 20.061], [8.746, 5.276, 16.611], [3.616, 7.323, 21.59], [2.65, 0.361, 17.755], [7.843, 9.159, 19.904], [8.864, 3.825, 21.598], [7.455, 5.578, 22.083], [6.014, 9.079, 23.603], [3.699, 0.2, 19.488], [10.281, 6.532, 16.007], [0.48, 2.385, 13.777], [4.912, 5.874, 14.087], [2.331, 5.534, 19.96], [0.606, 2.607, 16.433], [2.177, 7.601, 17.672], [6.482, 8.978, 17.396], [1.304, 4.802, 13.398], [7.812, 0.493, 17.567], [2.302, 2.023, 13.429], [7.682, 8.064, 14.496], [1.876, 5.672, 15.967], [8.11, 5.247, 13.486], [3.836, 3.228, 16.293]]}, "structure_after_r2SCAN": {"cell_angstrom": [10.5, 10.5, 29.0], "elements": "O O O Si O O Si O O Si Si Si O O Si Si O Si O Si O Si Si Si O O Si O Si O O O Si Si O O Si O O Si O O Si O O O O O O O O O O Si O Si Si O O Si O O O O O O O O Si O O O O Hf Hf O O O O O O O O Hf Hf O O Hf O O O Hf O O O O Hf Hf O O O O Hf O Hf O O O Hf O Hf Hf O O O O O Hf Hf Hf O O O Hf Hf O O Hf O Hf O O O Hf O Hf O O O O Hf O Hf O O Ag O O O Ag Ag O Mg Ag Ag Ag Mg", "tags": "0110111100111100010000100000110111010111101111010000110011100111100010102121122122212112121111111122221112222122121112211221221112222211211222111111111111111", "positions_angstrom": [[9.99, 1.163, 5.593], [6.724, 1.313, 11.157], [5.747, 1.342, 15.799], [6.334, 0.602, 7.383], [10.186, 8.351, 9.562], [3.375, 1.362, 14.929], [10.165, 2.013, 14.945], [0.677, 9.262, 11.775], [8.33, 4.993, 8.086], [7.31, 4.896, 9.35], [10.312, 1.851, 9.506], [4.379, 8.739, 10.087], [8.541, 9.897, 10.904], [0.219, 2.976, 10.558], [10.016, 8.405, 7.974], [2.273, 7.023, 7.203], [2.165, 5.665, 6.305], [5.858, 6.408, 11.444], [5.89, 4.426, 8.67], [10.462, 2.546, 6.383], [2.137, 4.033, 8.375], [7.879, 7.685, 6.16], [3.93, 3.875, 11.614], [8.198, 4.75, 6.469], [9.816, 9.944, 7.473], [5.176, 10.099, 6.831], [4.969, 8.501, 7.053], [7.59, 0.715, 6.365], [9.17, -0.43, 16.314], [6.858, 6.239, 10.158], [8.616, 7.689, 7.598], [4.458, 2.422, 11.055], [9.938, 4.434, 10.817], [10.062, 9.512, 10.642], [2.608, 6.528, 8.728], [8.362, 4.175, 10.369], [9.007, 10.452, 6.148], [2.876, 4.708, 10.696], [3.205, 3.6, 13.014], [7.656, 0.558, 10.127], [2.706, 0.623, 11.895], [3.49, 7.952, 6.609], [4.764, 0.564, 14.717], [6.541, 6.805, 12.825], [8.756, 1.582, 9.602], [5.206, 0.757, 13.149], [8.546, 9.016, 5.396], [9.902, 4.975, 12.297], [6.987, 0.029, 8.748], [0.841, 7.789, 7.253], [8.214, 6.169, 5.626], [1.482, 3.083, 6.022], [5.203, 4.907, 11.688], [5.157, 1.017, 11.556], [6.249, 7.796, 6.315], [5.566, 3.624, 7.271], [1.978, 5.202, 9.476], [4.69, 7.501, 11.071], [0.537, 0.366, 10.023], [2.477, 4.132, 6.79], [10.492, 2.224, 7.965], [9.195, 0.675, 15.168], [4.976, 10.141, 10.659], [2.757, 9.118, 10.073], [4.656, 9.529, 15.148], [5.664, 2.043, 7.583], [4.088, 3.887, 6.642], [4.992, 8.235, 8.642], [1.917, 10.092, 11.065], [6.736, 4.058, 6.222], [0.41, 5.403, 9.872], [9.41, 3.754, 6.039], [3.69, -0.378, 21.405], [1.376, 1.223, 17.892], [2.278, 4.879, 21.89], [4.893, 7.032, 16.123], [4.024, 4.524, 15.853], [8.899, 1.38, 23.369], [8.9, 8.376, 23.37], [5.295, 3.12, 17.853], [1.163, -0.371, 21.604], [6.414, 3.13, 21.605], [0.841, 8.38, 23.416], [6.544, 1.544, 17.651], [10.194, -0.372, 22.997], [2.63, 2.851, 17.676], [1.757, 8.434, 15.46], [2.279, 8.379, 21.89], [9.239, 3.332, 15.006], [8.9, 4.88, 23.372], [10.131, 7.607, 18.459], [9.053, 3.188, 19.314], [5.338, 0.527, 18.79], [4.432, 8.295, 18.4], [7.786, 4.742, 19.881], [7.779, 1.305, 19.655], [3.468, 8.487, 16.409], [8.989, -0.286, 19.264], [8.942, 6.623, 21.412], [3.649, 8.377, 23.363], [8.942, -0.376, 21.414], [0.84, 1.38, 23.418], [0.395, 7.547, 16.606], [7.542, 6.165, 17.582], [3.208, 6.724, 19.2], [6.415, -0.369, 21.604], [3.689, 3.126, 21.406], [1.161, 3.129, 21.602], [4.942, 6.629, 22.991], [9.808, 4.747, 18.352], [7.53, 8.38, 21.897], [2.277, 1.38, 21.889], [6.952, 4.718, 15.558], [6.088, 1.379, 23.418], [4.653, 5.343, 18.763], [8.102, 2.911, 17.564], [10.327, 1.468, 19.23], [4.942, -0.372, 22.99], [10.194, 3.128, 22.996], [5.549, 5.323, 16.884], [2.641, 1.355, 19.716], [1.164, 6.628, 21.604], [6.415, 6.63, 21.606], [3.712, 3.426, 19.221], [4.942, 3.129, 22.991], [6.089, 4.878, 23.419], [9.159, 8.556, 15.748], [8.663, 6.542, 19.197], [10.358, -0.409, 17.462], [7.529, 1.38, 21.896], [3.647, 1.377, 23.36], [3.649, 4.88, 23.361], [0.842, 4.878, 23.416], [10.194, 6.628, 22.996], [2.392, 8.468, 19.877], [8.748, 4.606, 16.451], [3.691, 6.625, 21.405], [2.714, -0.294, 17.544], [7.914, 8.476, 19.724], [8.939, 3.127, 21.414], [7.529, 4.88, 21.898], [6.089, 8.381, 23.418], [3.744, -0.483, 19.303], [10.296, 5.84, 15.837], [0.492, 1.931, 13.604], [4.715, 5.684, 14.041], [2.395, 4.858, 19.777], [0.588, 2.045, 16.292], [2.226, 6.945, 17.488], [6.568, 8.359, 17.117], [1.222, 4.586, 13.384], [7.899, -0.173, 17.375], [2.349, 1.835, 13.375], [7.718, 7.708, 14.355], [1.845, 4.845, 16.071], [8.0, 4.889, 13.459], [4.008, 2.663, 16.222]]}, "run_times": ["melt and quench of 2 cells with the learned potential PET-MAD, 64 runs (157 atoms): 2,581 to 6,597 s each on 4 vCPUs (AMD EPYC, Intel Xeon).", "r²SCAN relaxation, 125 runs (157 atoms): 120 to 1,118 s each on 16 vCPUs (AMD EPYC, Intel Xeon).", "HSE06 single point, 4 runs (157 atoms): 373 to 488 s each on 16 vCPUs (AMD EPYC)."]}